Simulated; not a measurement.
{"formula": "MnNiPd2", "space_group": "P4/mmm", "property": "orbital make-up of the electronic states", "method": {"name": "r²SCAN, with Löwdin's projections of the states", "program": "our DFT code", "known_error": "In our tests on 61 crystals, our DFT code and VASP agreed within 0.05 eV on a centre and 1 point on a share nine times in ten, but another choice of orbitals often changes a share by 10 to 60% of itself, and typically moves a centre by 0.1 eV, or by 0.3 for an early metal's d and 0.7 for a metal's p."}, "notes": ["Our DFT code projects the states on free atoms' orbitals, made orthogonal by Löwdin's method, and our own script averages over energy, so counts and shares are approximate.", "A shell's centre is the mean energy of the middle 80% of its filled states, over all its element's atoms, and its marks are the means around their 10% and 90% points. Its count includes its share of the bonds, so a formally empty shell has one too.", "Energies are from the Fermi level, and states are counted down to −12 eV. A shell may have gaps between its marks, so its centre is a mean and needn't be a level. Weight in a distant band can pull a mark far out, and the centre too.", "Densities of states are of both spins, and are converged to about 5%, except beside narrow peaks and in dips. Those at the Fermi level are averaged over about 0.1 eV, so beside a steep edge they take in its tail.", "The rest of the states lies in shells that aren't named, such as most elements' outer s, or in no orbital, as between the atoms. Most metals' empty p shells aren't projected on, so their neighbours' counts and shares take in part of that weight.", "The remaining notes are on the crystal's structure and ground state.", "r²SCAN can give a metal moments that are too large, or that the real one lacks, and can choose the wrong order."], "structure": {"cell": {"a": 3.865, "c": 3.672}, "sites": [["Mn", "1a", 0, 0, 0], ["Ni", "1c", 0.5, 0.5, 0], ["Pd", "2e", 0, 0.5, 0.5]], "relaxed_in": "r²SCAN", "starting_structure": "a calculated one from the Alexandria database"}, "values": {"filled_shells": {"Mn 3d": {"electrons_per_atom": 5.5, "centre_eV": -2.76, "lower_mark_eV": -4.8, "upper_mark_eV": -0.9}, "Ni 3d": {"electrons_per_atom": 8.8, "centre_eV": -1.65, "lower_mark_eV": -3.7, "upper_mark_eV": -0.6}, "Pd 4d": {"electrons_per_atom": 9.4, "centre_eV": -3.16, "lower_mark_eV": -5.0, "upper_mark_eV": -1.1}}, "states_at_the_fermi_level_per_eV_per_atom": 0.62, "mean_states_per_eV_per_atom_in_ranges_from_the_fermi_level": {"−1.5 to 0 eV": 1.58, "−0.3 to 0 eV": 0.66, "0 to 0.3 eV": 0.69, "0 to 1.5 eV": 0.33}, "shares_at_the_fermi_level_percent": {"Ni 3d": 40, "Pd 4d": 27, "Mn 3d": 10, "the rest": 23}, "states_at_the_fermi_level_per_eV_per_atom_of_its_element": {"Mn 3d": 0.24, "Ni 3d": 1.0, "Pd 4d": 0.34}}, "ground_state": {"method": "r²SCAN", "program": "our DFT code", "energy_above_hull_meV_per_atom": 65, "magnetic_order": "ferromagnetic"}, "notes_on_the_results": {"notes": ["Within 1.5 eV of the Fermi level the density of states, per eV and atom and averaged over about 0.1 eV, is highest (2.72) at −0.90 eV. Within 1.5 eV of the Fermi level it is lowest (0.15) at +1.25 eV."]}, "run_times": {"this_property": ["Our DFT code, r²SCAN single point with density of states (4 atoms, 810 k-points, 5,202-point k-mesh for the density of states, spin-polarised): 55 s on 4 vCPUs (AMD EPYC)."]}}